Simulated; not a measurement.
{"formula": "KMg2FeAlSi3O12", "space_group": "P1", "property": "refractive index and optical absorption", "method": {"name": "r²SCAN+U by independent particles, moved to HSE06's gap, without excitons, local fields, phonons or spin–orbit coupling", "program": "dft", "known_error": "We have no test on magnets, and in our tests on 54 other crystals with direct gaps over 1.2 eV, it missed the refractive index measured below the gap by 3% on average."}, "notes": ["In a magnet one shift for all transitions is crude, and those within an ion's own shell, which colour many such crystals, are missing.", "The onsets share the error of HSE06's gap. In our tests on 44 magnetic insulators of 3d metals, HSE06 missed the measured gap, mostly an edge of absorption, by 0.7 eV on average, and was usually too wide.", "The remaining notes are on the crystal's structure and ground state.", "In our tests on oxides, the gap in r²SCAN with a U missed measured ones by 0.5 eV on average, and was about as often too wide as too narrow.", "r²SCAN+U can choose the wrong magnetic order, or give one to a crystal that really has none."], "structure": {"cell": {"a": 5.241, "b": 5.277, "c": 10.202, "alpha": 85.88, "beta": 81.14, "gamma": 60.61}, "sites": [["K", "1a", 0.0018, 0.0048, -0.0094], ["Mg", "1a", 0.1655, 0.6844, 0.4694], ["Mg", "1a", 0.8438, 0.3288, 0.4685], ["Fe", "1a", 0.4979, 0.0036, 0.4684], ["Al", "1a", 0.6015, 0.6791, 0.1967], ["Si", "1a", 0.2686, 0.3403, 0.1933], ["Si", "1a", 0.411, 0.3317, 0.7449], ["Si", "1a", 0.7463, 0.6674, 0.7451], ["O", "1a", 0.0609, 0.504, 0.8052], ["O", "1a", 0.1771, 0.0109, 0.5651], ["O", "1a", 0.2122, 0.3384, 0.359], ["O", "1a", 0.3724, 0.5741, 0.1407], ["O", "1a", 0.4631, 0.3343, 0.5847], ["O", "1a", 0.5124, 0.0227, 0.1362], ["O", "1a", 0.5411, 0.6791, 0.3723], ["O", "1a", 0.5589, 0.0003, 0.8031], ["O", "1a", 0.5649, 0.4965, 0.8032], ["O", "1a", 0.8053, 0.6655, 0.5858], ["O", "1a", 0.8205, 0.0044, 0.3841], ["O", "1a", 0.9623, 0.4309, 0.139]], "relaxed_in": "r²SCAN+U (U = 2.5 eV on Fe)", "starting_structure": "a calculated one from the Materials Project"}, "values": {"refractive_index_at_long_wavelengths": 1.73, "electronic_permittivity": 3.0, "refractive_index_at_589_nm": 1.79, "refractive_index_at_589_nm_by_polarisation": {"at 36° from c": 1.67, "at 33° from b": 1.71, "at 25° from a": 1.98}, "birefringence_at_long_wavelengths": 0.236, "birefringence_at_589_nm": 0.314, "abbe_number": 14, "onset_of_direct_absorption_at_1_per_μm_eV": 3.07, "onset_above_band_gap_eV": 0.09, "onset_of_direct_absorption_at_10_per_μm_eV": 3.54, "direct_absorption_at_589_nm_per_μm": 0, "efficiency_of_an_ideal_solar_cell_0.5_μm_thick_by_direct_absorption_percent": 3.5}, "ground_state": {"method": "r²SCAN+U", "program": "dft", "energy_above_hull_meV_per_atom": 33, "magnetic_order": "antiferromagnetic"}, "notes_on_the_results": {"notes": ["Every transition is moved up by 1.24 eV, which makes the least direct gap 3.02 eV, as in HSE06. The band gap in HSE06 is 2.98 eV, and without phonons nothing is absorbed between the two.", "The transition across r²SCAN+U's least direct gap is forbidden or nearly so: its Kane energy 2|p|²/m is under 0.01 eV. No transition at that point up to 3.0 eV higher has a mean Kane energy of 1 eV.", "Some polarisation reaches 1 per μm at 3.03 eV, and at 3.67 eV all of them do, a spread of 0.64 eV. The first polarisation lies at 13° from a and the last at 15° from c, 76° apart.", "Up to 10 eV, the mean ε₂, smoothed by 0.1 eV, has 5 peaks, of which the lowest in energy and the most prominent are 1.7 at 3.7 eV, 2.0 at 4.2 eV, 1.8 at 4.8 eV and 1.1 at 6.5 eV.", "Sunlight (AM1.5G) offers 2.0 mA/cm² above the band gap of 2.98 eV, of which a film 500 nm thick on a mirror, with no reflection at its front, absorbs 1.4. With only the radiative loss of a perfect absorber with that gap, a film's efficiency would be 3.5%."]}, "run_times": {"this_property": ["HSE06 single point with band energies (40 atoms, 16 k-points, bands at 4 k-points, spin-polarised): 68 s on 16 vCPUs (AMD EPYC).", "r²SCAN+U single point with independent-particle optics (40 atoms, 84 k-points, 251 bands, k·p interpolation between the k-points, spin-polarised): 2.7 min on 16 vCPUs (AMD EPYC).", "r²SCAN+U single point with independent-particle optics (40 atoms, 84 k-points, 1 k-point for the optics, 65 empty bands, spin-polarised): 1.8 min on 16 vCPUs (AMD EPYC).", "Together these used 90 vCPU-minutes."]}}